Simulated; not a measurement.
{"reaction": "HfEt4 → HfHEt3 + C2H4", "what": "β-Hydride elimination from Et in tetraethylhafnium, in the gas", "ligands": {"Et": "ethyl"}, "about": "Each species is calculated as one uncharged molecule in vacuum, in its lowest form found, whatever its form in a real solid, liquid or vapour. Molecules are chosen to fill series, and some have never been made.", "series": ["β-Hydride elimination from Et in MEt4, in the gas", "β-Hydride elimination from X in HfX4, in the gas", "β-Hydride elimination from Et in HfEt3Z, in the gas", "β-Hydride elimination from Et in HfEtZ3, in the gas"], "method": {"program": "The DFT code, in Gaussian basis sets, with all electrons and scalar relativity (X2C).", "structures": "Shapes, conformers and spins were searched with the learned potential OrbMol-v2. The lowest few of each spin were then relaxed in PBE0-D3(BJ), which also gave the harmonic vibrations. That used x2c-TZVPPall on C and H, and the energies' basis on other atoms.", "energies": "Single points on those structures, each with a search for lower electronic states, in x2c-TZVPPall (quadruple zeta from K on) with added diffuse functions, and with no counterpoise correction. Open shells are unrestricted, and so is a singlet where that lowers it. Each species has the spin that is lowest in ωB97M-V, which is the main method. ωB97M(2) is a double hybrid.", "CCSD(T)": "On restricted Hartree–Fock orbitals, in x2c-TZVPPall, plus MP2's change on going to x2c-QZVPPall with added diffuse functions. Hf to Hg instead have cc-pwCVTZ-PP and cc-pwCVQZ-PP, with core potentials. The valence is correlated, with any shells just under it, and the rest is frozen. It isn't extrapolated to a complete basis.", "thermal_terms": "An ideal gas at 1 bar, of rigid rotors with PBE0-D3(BJ)'s unscaled harmonic vibrations. The entropy of modes under about 100 cm⁻¹ is damped by Grimme's formula. Only one conformer counts, so entropies and free energies of floppy molecules are rough. All the methods share these terms, and the spin–orbit shift.", "charges_and_bond_orders": "Intrinsic charges and spin populations come from the DFT code's own form of intrinsic atomic orbitals, and bond orders are Wiberg–Mayer indices in similar orbitals.", "spin_orbit_coupling": "Its shift is that of self-consistent two-component PBE0, in a triple-zeta basis with spin–orbit core potentials on heavy atoms. A light degenerate radical has its first-order lowering instead, and a free F, Cl or Br atom has its hydride's shift plus that lowering (an atom's from the DFT code's built-in PBE atom)."}, "check_against_measurements": "This kind of step is unchecked, as the check had no such case. On 16 measured enthalpies of reductive elimination (of H2, CH4, SiH4 or a halogen, mostly from groups 13 and 14), ωB97M-V is off by a mean of 11 kJ/mol (3.7%), and passes the marks that were set beforehand.", "check_of_the_search": "Of 139 random reactions that were searched again, with 2.5 times the effort and other random starts, 0 of 263 species and 2 of 32 saddles came out over 4 kJ/mol lower. The largest fall in a barrier was 41 kJ/mol (13%). The reaction enthalpies moved by a mean of 0.1 kJ/mol (0.04%). That leaves out 1 whose repeat hadn't ended.", "products_less_reactants": {"enthalpy_at_298_K_kJ_per_mol": {"ωB97M-V": 123.4, "PBE0-D3(BJ)": 138.7, "r²SCAN-D4": 132.8, "ωB97M(2)": 128.3, "CCSD(T)": 122.8}, "agreement": "The 5 values agree on its sign. They span 16 kJ/mol, or 13% of ωB97M-V's.", "its_parts_kJ_per_mol": {"ωB97M-V electronic energy": 139.3, "spin–orbit shift": 0.0, "PBE0-D3(BJ) zero-point energy": -16.1, "heating to 298 K": 0.2}, "PBE0-D3(BJ)_entropy_at_298_K_J_per_mol_K": 137, "ωB97M-V_Gibbs_energy_at_1_bar_kJ_per_mol": {"298 K": 83, "500 K": 52, "700 K": 23}, "D3(BJ)_dispersion's_part_of_PBE0's_value_kJ_per_mol": 10.5}, "barrier": {"path": "One step, in the reactant's spin, in which a hydrogen moves from the ligand's β carbon to the centre, through a four-membered ring. No other mechanism was searched, and one may be faster.", "search": "It's the lowest found in 40 tries with the learned potential OrbMol-v2, refined in PBE0-D3(BJ). It was followed downhill to both sides in PBE0-D3(BJ) too. ", "check_against_measurements": "This reaction counts as unchecked, as the check had too few cases like it. A check on 9 measured activation energies (of β-hydride elimination from alkyls of B, Al and Ga, and of the decay of SiH4, Si2H6 and GeH4) missed its marks, as only 5 gave a saddle in PBE0. With ωB97M-V added for such saddles, 9 of the same cases give one, and ωB97M-V is off by a mean of 10 kJ/mol (6.3%), and most on Si2H6, whose saddle lies under its products. Its changes between like molecules are 83% off, and too few are clear for a verdict.", "notes": ["In enthalpy the saddle lies below the separate products, so parting those takes more than this barrier."], "from_the_separate_reactants_to_the_saddle_without_tunnelling": {"enthalpy_at_298_K_kJ_per_mol": {"ωB97M-V": 105.3, "PBE0-D3(BJ)": 118.5, "r²SCAN-D4": 109.4, "ωB97M(2)": 105.0, "CCSD(T)": 105.8}, "agreement": "The 5 values agree on its sign. They span 13 kJ/mol, or 13% of ωB97M-V's.", "its_parts_kJ_per_mol": {"ωB97M-V electronic energy": 116.3, "spin–orbit shift": 0.7, "PBE0-D3(BJ) zero-point energy": -6.6, "heating to 298 K": -5.2}, "PBE0-D3(BJ)_entropy_at_298_K_J_per_mol_K": -43, "ωB97M-V_Gibbs_energy_at_1_bar_kJ_per_mol": {"298 K": 118, "500 K": 123, "700 K": 127}, "D3(BJ)_dispersion's_part_of_PBE0's_value_kJ_per_mol": -6.6}, "saddle_in_PBE0-D3(BJ)": {"imaginary_wavenumber_cm⁻¹": 60, "breaking": [{"bond": "C–H", "length_Å": 2.149, "order": 0.11}, {"bond": "Hf–C", "length_Å": 2.626, "order": 0.24}], "forming": [{"bond": "Hf–H", "length_Å": 1.871, "order": 0.67}], "moving_hydrogen's_intrinsic_charge_e": -0.27, "centre's_intrinsic_charge_e": 1.27, "atoms_Å": "Hf 0.000 0.000 0.000; C 0.489 -0.144 3.184; C -0.141 0.732 2.101; H 1.557 -0.301 3.006; H 0.397 0.280 4.189; H 0.035 -1.140 3.220; H 0.325 1.729 2.114; H -1.200 0.917 2.337; C -2.635 -0.820 -0.162; C -1.953 -1.617 0.685; H -3.147 0.070 0.181; H -1.362 0.620 -1.124; H -2.831 -1.108 -1.185; H -1.884 -1.387 1.742; H -1.553 -2.570 0.362; C 0.272 -2.056 -1.783; C 1.087 -1.862 -0.507; H 0.884 -2.117 -2.684; H -0.370 -2.938 -1.750; H -0.427 -1.205 -2.000; H 2.143 -1.688 -0.725; H 1.022 -2.714 0.171; C 2.363 1.266 -0.080; C 1.201 1.510 -1.046; H 3.260 0.893 -0.576; H 2.159 0.489 0.700; H 2.621 2.149 0.505; H 0.830 2.532 -1.008; H 1.456 1.275 -2.079"}}, "rates": {"method": "Transition-state theory for this one path, with no tunnelling or recrossing. It's capped where the step or its reverse would outrun the collisions of hard spheres 5 Å across. It's the forward rate alone, in the high-pressure limit, so a small molecule at a reactor's pressure can be far slower, and a surface far faster. The rates aren't checked against measurements, and an error of 10 kJ/mol changes one 8-fold at 300 °C. The methods share their entropies, whose error can be tenfold too, and isn't in the spread.", "200 °C": {"log10_of_the_rate_per_s": {"ωB97M-V": -0.5, "PBE0-D3(BJ)": -2.0, "r²SCAN-D4": -1.0, "ωB97M(2)": -0.5, "CCSD(T)": -0.6}, "spread_across_methods_in_powers_of_ten": 1.5, "in_ωB97M-V": {"set_by": "the saddle", "ΔH_kJ_per_mol": 104, "log10_of_the_prefactor_of_exp(−ΔH/RT)_per_s": 11.0}}, "300 °C": {"log10_of_the_rate_per_s": {"ωB97M-V": 1.7, "PBE0-D3(BJ)": 0.5, "r²SCAN-D4": 1.3, "ωB97M(2)": 1.7, "CCSD(T)": 1.7}, "spread_across_methods_in_powers_of_ten": 1.2, "in_ωB97M-V": {"set_by": "the saddle", "ΔH_kJ_per_mol": 104, "log10_of_the_prefactor_of_exp(−ΔH/RT)_per_s": 11.2}}, "400 °C": {"log10_of_the_rate_per_s": {"ωB97M-V": 3.3, "PBE0-D3(BJ)": 2.3, "r²SCAN-D4": 3.0, "ωB97M(2)": 3.3, "CCSD(T)": 3.3}, "spread_across_methods_in_powers_of_ten": 1.0, "in_ωB97M-V": {"set_by": "the saddle", "ΔH_kJ_per_mol": 104, "log10_of_the_prefactor_of_exp(−ΔH/RT)_per_s": 11.4}}}, "species": [{"species": "HfEt4", "name": "tetraethylhafnium", "formula": "C8H20Hf", "spin": "singlet", "starts_relaxed": {"by the learned potential": 32, "by DFT, until clearly higher": 3}, "in_PBE0-D3(BJ)": {"bonds_to_the_centre": [{"ligand": "Et", "count": 4, "distances_Å": {"Hf–C": 2.208}, "bond_order": 0.85, "relaxed_force_constant_N_per_m": 187, "ligand's_intrinsic_charge_e": -0.38}], "angles_degrees": {"C–Hf–C": [108, 109, 110, 111]}, "centre's_charge_e": {"intrinsic": 1.51, "Bader": 2.26}, "dipole_moment_D": 0.0, "highest_filled_level_eV": -6.73, "orbital_gap_eV": 6.16, "zero_point_energy_kJ_per_mol": 661.3, "entropy_at_298_K_J_per_mol_K": 564, "strongest_harmonic_infrared_bands_[cm⁻¹,km/mol]": [[431, 72], [906, 58], [3020, 193], [3076, 138], [3092, 130]], "atoms_Å": "Hf 0.000 0.000 0.000; C -2.874 0.414 1.051; C -2.025 0.868 -0.140; H -3.021 -0.670 1.054; H -2.407 0.672 2.007; H -3.870 0.867 1.061; H -1.942 1.964 -0.147; H -2.515 0.599 -1.084; C 0.539 2.302 2.158; C 1.074 0.955 1.670; H 1.118 2.711 2.992; H 0.557 3.054 1.364; H -0.497 2.229 2.498; H 1.079 0.227 2.497; H 2.128 1.055 1.370; C 1.963 -0.850 -2.378; C 1.110 0.316 -1.877; H 1.363 -1.747 -2.556; H 2.480 -0.624 -3.317; H 2.734 -1.127 -1.653; H 1.736 1.210 -1.743; H 0.366 0.597 -2.639; C -1.176 -2.774 -0.673; C -0.211 -2.169 0.351; H -1.271 -3.860 -0.579; H -2.184 -2.360 -0.575; H -0.853 -2.580 -1.702; H 0.777 -2.643 0.264; H -0.555 -2.380 1.372"}}, {"species": "HfHEt3", "name": "triethylhydridohafnium", "formula": "C6H16Hf", "spin": "singlet", "starts_relaxed": {"by the learned potential": 32, "by DFT, until clearly higher": 3}, "in_PBE0-D3(BJ)": {"bonds_to_the_centre": [{"ligand": "H", "count": 1, "distances_Å": {"Hf–H": 1.863}, "bond_order": 0.86, "relaxed_force_constant_N_per_m": 159, "ligand's_intrinsic_charge_e": -0.35}, {"ligand": "Et", "count": 3, "distances_Å": {"Hf–C": 2.191}, "bond_order": 0.88, "relaxed_force_constant_N_per_m": 190, "ligand's_intrinsic_charge_e": -0.37}], "angles_degrees": {"C–Hf–C": [108], "C–Hf–H": [111]}, "centre's_charge_e": {"intrinsic": 1.46, "Bader": 2.25}, "dipole_moment_D": 1.01, "highest_filled_level_eV": -6.99, "orbital_gap_eV": 6.21, "zero_point_energy_kJ_per_mol": 511.1, "entropy_at_298_K_J_per_mol_K": 482, "strongest_harmonic_infrared_bands_[cm⁻¹,km/mol]": [[556, 273], [1655, 464], [3026, 91], [3082, 98], [3100, 77]], "atoms_Å": "Hf 0.000 0.000 0.000; H 1.283 0.493 -1.257; C -3.083 0.715 0.393; C -1.764 1.294 -0.117; H -3.388 -0.162 -0.184; H -3.005 0.398 1.437; H -3.907 1.433 0.343; H -1.507 2.206 0.446; H -1.861 1.619 -1.164; C -0.230 0.318 3.163; C 0.790 0.140 2.039; H 0.234 0.337 4.154; H -0.961 -0.495 3.174; H -0.790 1.250 3.055; H 1.527 0.958 2.049; H 1.375 -0.779 2.199; C -1.246 -2.794 0.898; C -0.669 -2.062 -0.313; H -2.101 -2.258 1.321; H -0.508 -2.896 1.698; H -1.596 -3.802 0.656; H 0.181 -2.621 -0.736; H -1.416 -2.017 -1.121"}}, {"species": "C2H4", "name": "ethylene", "formula": "C2H4", "smiles": "C=C", "spin": "singlet"}], "run_times": ["search over shapes, conformers and spins, with the learned potential OrbMol-v2, 3 runs (6 to 29 atoms): 14 to 189 s each on 4 vCPUs (AMD EPYC).", "PBE0-D3(BJ) relaxations and vibrations, in the DFT code (29 atoms): 539 s on 16 vCPUs (AMD EPYC).", "single points in four functionals, with PBE0's charges and bond orders, in the DFT code, 2 runs (29 atoms): 164 to 171 s each on 16 vCPUs (AMD EPYC).", "PBE0-D3(BJ) relaxations and vibrations, in the DFT code (23 atoms): 660 s on 8 vCPUs (AMD EPYC).", "single points in four functionals, with PBE0's charges and bond orders, in the DFT code (23 atoms): 170 s on 8 vCPUs (AMD EPYC).", "PBE0-D3(BJ) relaxations and vibrations, in the DFT code (6 atoms): 10 s on 4 vCPUs (AMD EPYC).", "single points in four functionals, with PBE0's charges and bond orders, in the DFT code (6 atoms): 17 s on 4 vCPUs (AMD EPYC).", "PBE0 single points without and with spin–orbit coupling, in the DFT code, 3 runs (23 to 29 atoms): 15 to 25 s each on 8 vCPUs (AMD EPYC).", "CCSD(T) in a triple-zeta basis, and MP2 in a quadruple-zeta one, in the DFT code (29 atoms): 41 s on one H200.", "CCSD(T) in a triple-zeta basis, and MP2 in a quadruple-zeta one, in the DFT code (23 atoms): 456 s on 32 vCPUs (AMD EPYC).", "PBE0 single points without and with spin–orbit coupling, in the DFT code (6 atoms): 3 s on 4 vCPUs (AMD EPYC).", "CCSD(T) in a triple-zeta basis, and MP2 in a quadruple-zeta one, in the DFT code (6 atoms): 5 s on 4 vCPUs (AMD EPYC).", "search for the saddle point, with the learned potential OrbMol-v2 (29 atoms): 974 s on 4 vCPUs (AMD EPYC).", "PBE0-D3(BJ) saddle search and vibrations, in the DFT code (29 atoms): 809 s on 16 vCPUs (AMD EPYC).", "CCSD(T) in a triple-zeta basis, and MP2 in a quadruple-zeta one, in the DFT code (29 atoms): 44 s on one H100."]}